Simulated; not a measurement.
{"fragment": "Mo(C6H6)2", "formula": "MoC12H12", "abbreviations": {"C6H6": "benzene, C6H6"}, "face": "β-Mo₂N(001)", "about": "Part of a network of reactions for the thermal atomic layer deposition of Mo2N on itself. The slab was cut from the crystal at rev-vdW-DF2's lattice (a = 4.244, c = 7.987 Å), and is 10.3 Å thick, with its lowest 67% of atoms held and Mo and N outermost. In rev-vdW-DF2 it had the lowest surface energy of 12 endings with the film's own formula, of 8 low-index faces that aren't polar, each in its smallest cell. In rev-vdW-DF2's tests of this slab with Cl, CO and an adatom, a finer k-mesh than the energies' moved an energy of adsorption by up to 0.03 eV (1.3%), a wider cell (where the site was the same) by 0.01 eV (0.4%), and more held layers by 0.01 eV (0.6%), where the percentages are of those energies' mean size. In rev-vdW-DF2 3.5% of the bulk crystal's phonon modes are imaginary, down to 125i cm⁻¹, so it may distort, though this slab didn't. By that functional's static energies this ending would take up more N wherever the film is stable, so a lone fragment here binds to a face that would probably be partly covered. Vibrations are taken on a rigid slab, so by the reduced mass the stretch of a bond to one of its N, other than H's, can be a quarter or more too low. The film is taken to be this form of the crystal, though it may grow in another, or be amorphous.", "method": "Plane-wave PAW DFT. rev-vdW-DF2 made the structures and vibrations, from starts that learned potentials proposed, and r²SCAN+rVV10, optB88-vdW and RPBE are single points on those structures. optB88-vdW is close kin to rev-vdW-DF2, so their agreement shows little, and RPBE has no dispersion, so it binds large fragments too weakly. A star marks what is adsorbed. Each fragment is alone in its cell on a clean face, where a film that grows is crowded and rough. Energies are electronic, with no zero-point energy unless they say so. The slab is Mo108N54, with its lowest 108 atoms held, in a cell of 1.62 nm² by 30 Å, with a dipole correction. Its k-mesh is 2×2 shifted for structures and 2×2 shifted for energies, which are extrapolated from a Gaussian smearing of 0.2 eV. Each energy had a search for lower electronic states. rev-vdW-DF2's also tested for a magnet, and the other methods have spin only where it found one. Free molecules and solids were relaxed in rev-vdW-DF2 too, in cells and meshes of their own, and each method has one cutoff for them and the slab. Atoms count as bonded within 1.22 times the sum of their covalent radii plus 0.1 Å, and hollows of different stacking aren't told apart. Wavenumbers are with the slab held still, so by the reduced mass the stretch of a bond to one of its atoms is too low, by up to about half where that atom is much the lighter.", "search": "The learned potential PET-MAD relaxed 112 starts, which were made by bringing the free molecule down onto the face, so a form that lies behind a barrier isn't among them. It then tried 96 changes to the lowest. Another learned potential relaxed 144 more starts. DFT relaxed 4 of the proposed structures. Its metal stayed off the slab. ", "known_errors": ["Against 9 binding energies of H, O and small molecules on Ru, Rh and Ir, derived from measurements, the mean absolute error was 0.33 eV (29% of the mean size) in rev-vdW-DF2, 0.49 (43%) in r²SCAN+rVV10, 0.33 (29%) in optB88-vdW and 0.29 (25%) in RPBE. In rev-vdW-DF2, all of them were too strong. RPBE's error is mostly that of NH₃ and two alkanes, which it binds too weakly or not at all. In rev-vdW-DF2, 7 differences between them of over 0.2 eV (0.61 on average) were 25% off, and 100% had the right sign. So rev-vdW-DF2 missed our pass mark (0.2 eV and 25%, with differences under 50% off and 85% right in sign). Trends between faces are barely tested. No measured case had a halogen, a precursor or a large ligand, or was on Mo or a compound.", "In all 26 whole reactions that were checked against tabulated enthalpies (of metal halides, carbonyls and RuO₄), all four methods put the way from the gaseous precursor to the film too far uphill, by a mean 1.6 to 1.9 eV a molecule (47% to 57% of the mean size). Their spread doesn't show this error, and how it's shared among the steps is unknown.", "A random 75 early fragments were searched again, about three times as hard and from another seed. In rev-vdW-DF2 that found a state over 0.1 eV lower (3% of a mean formation energy) in 6 of them, by at most 0.8 eV. The larger ones among them had had about 50 to 65 starts on PET-MAD, where later ones have 112."], "adsorption_energy_eV": {"reaction": "Mo(C6H6)2(g) → Mo(C6H6)2*", "rev-vdW-DF2": -1.68, "r²SCAN+rVV10": -1.9, "optB88-vdW": -1.62, "RPBE": 0.29, "range": "2.19 eV, 160% of their mean size (0.28 eV without RPBE)", "signs": "differ, but only by RPBE's"}, "formation_energy_eV": {"reaction": "Mo(solid) + 12 CH4(g) → Mo(C6H6)2* + 18 H2(g)", "rev-vdW-DF2": 12.52, "r²SCAN+rVV10": 14.1, "optB88-vdW": 12.51, "RPBE": 16.11, "range": "3.60 eV, 26% of their mean size (1.59 eV without RPBE)", "signs": "agree"}, "desorption": {"about": "Whole, by detailed balance with an ideal gas, assuming that every collision sticks with no barrier, on 15 sites a nm². It may react sooner. The adsorbate's atoms vibrate harmonically on a rigid slab, with imaginary modes and those under 50 cm⁻¹ raised to that, which understates the entropy of what is loosely bound.", "°C": [200, 300, 400], "rev-vdW-DF2_zero_point_change_on_adsorbing_eV": -0.11, "free_energy_of_adsorption_at_10_Pa_eV": {"rev-vdW-DF2": [-0.44, -0.17, 0.1], "r²SCAN+rVV10": [-0.66, -0.38, -0.12], "optB88-vdW": [-0.38, -0.11, 0.16]}, "log10_rate_constant_per_s": {"rev-vdW-DF2": [-1.0, 2.2, 4.4], "r²SCAN+rVV10": [-3.3, 0.3, 2.8], "optB88-vdW": [-0.3, 2.7, 4.8], "range": [3.0, 2.4, 2.0]}, "unbound_at_this_structure_or_too_weakly_bound_for_a_rate_in": ["RPBE"]}, "in_rev-vdW-DF2": {"bonded": "C to 1 Mo (×2); C to 2 Mo (×2); H to 1 Mo (×2)", "bonds_to_the_slab_Å": {"C18–Mo(s)": [2.35], "C20–Mo(s)": [2.33, 2.44], "H21–Mo(s)": [2.06], "C22–Mo(s)": [2.36, 2.43], "H23–Mo(s)": [2.06], "C24–Mo(s)": [2.35]}, "own_bonds_Å": {"Mo1–C2": 2.29, "Mo1–C4": 2.28, "C2–C4": 1.42, "Mo1–C6": 2.25, "C4–C6": 1.43, "Mo1–C8": 2.26, "C6–C8": 1.43, "Mo1–C10": 2.27, "C8–C10": 1.42, "Mo1–C12": 2.25, "C2–C12": 1.43, "C10–C12": 1.43, "Mo1–C14": 2.26, "Mo1–C16": 2.25, "C14–C16": 1.41, "Mo1–C18": 2.34, "C16–C18": 1.45, "Mo1–C20": 2.35, "C18–C20": 1.49, "C20–H21": 1.15, "Mo1–C22": 2.33, "C20–C22": 1.49, "C22–H23": 1.16, "Mo1–C24": 2.34, "C14–C24": 1.45, "C22–C24": 1.49}, "bader_charge_e": -0.59, "bader_charges_e": {"Mo1": 1.08, "C2": -0.12, "C4": -0.11, "C6": -0.13, "C8": -0.12, "C10": -0.11, "C12": -0.13, "C14": -0.11, "C16": -0.11, "C18": -0.26, "C20": -0.32, "C22": -0.32, "C24": -0.24}, "work_function_eV": {"clean": 4.16, "with_it": 3.61}, "d_band_centre_of_the_bonded_atoms_when_clean_eV": -0.31, "largest_move_of_a_slab_atom_Å": 0.15, "wavenumbers_cm-1": "38 43 44 85 98 121 153 200 249 302 323 333 349 362 376 387 396 440 451 499 553 557 596 596 611 757 771 777 793 811 827 830 835 849 862 880 897 916 925 956 958 980 986 990 1035 1074 1101 1108 1111 1120 1123 1182 1235 1305 1306 1327 1371 1375 1410 1413 1429 1441 1458 2358 2411 3052 3059 3060 3065 3070 3071 3073 3081 3089 3094", "poses_and_their_eV_above_it_on_the_structures_mesh": [["C to 1 Mo (×2); C to 2 Mo (×2); H to 1 Mo (×2)", 0.0], ["C to 1 Mo (×6)", 0.06]], "structure_Å": "Mo1 0.00 0.00 3.73; C2 -1.16 -1.78 4.59; H3 -1.57 -2.61 4.03; C4 -1.94 -0.61 4.78; H5 -2.95 -0.56 4.37; C6 -1.38 0.54 5.43; H7 -1.98 1.44 5.57; C8 -0.06 0.46 5.94; H9 0.38 1.34 6.42; C10 0.73 -0.71 5.76; H11 1.77 -0.73 6.11; C12 0.20 -1.82 5.04; H13 0.81 -2.71 4.88; C14 1.86 0.88 2.79; H15 2.84 1.06 3.24; C16 0.86 1.87 2.82; H17 1.05 2.84 3.29; C18 -0.41 1.67 2.15; H19 -1.24 2.33 2.40; C20 -0.74 0.35 1.53; H21 -1.83 0.02 1.70; C22 0.29 -0.71 1.54; H23 -0.05 -1.79 1.77; C24 1.63 -0.38 2.09; H25 2.30 -1.21 2.32; Mo(s) -0.21 1.84 -0.18; Mo(s) -2.25 -0.13 -0.32; Mo(s) 1.86 -0.18 -0.24; Mo(s) -0.17 -2.20 -0.24"}, "run_times": ["a search for a fragment's poses with the learned potential PET-MAD (187 atoms): 1,757 s on 16 vCPUs (Intel Xeon).", "relaxations with a learned potential, and not DFT (187 atoms): 46 s on one shared H100.", "rev-vdW-DF2 relaxation of a slab, 6 runs (162 to 187 atoms): 446 to 2,991 s each on 16 vCPUs (AMD EPYC, Intel Xeon).", "rev-vdW-DF2 single point on a slab, with a search for lower electronic states, 4 runs (162 to 187 atoms): 199 to 2,427 s each on 16 vCPUs (AMD EPYC, Intel Xeon).", "r²SCAN+rVV10 single point on a slab, with a search for lower electronic states, 2 runs (162 to 187 atoms): 519 to 618 s each on 16 vCPUs (Intel Xeon).", "optB88-vdW single point on a slab, with a search for lower electronic states, 2 runs (162 to 187 atoms): 121 to 136 s each on 16 vCPUs (AMD EPYC).", "RPBE single point on a slab, with a search for lower electronic states, 2 runs (162 to 187 atoms): 101 to 129 s each on 16 vCPUs (AMD EPYC, Intel Xeon).", "rev-vdW-DF2 force constants of an adsorbate by finite differences in the DFT code, 5 runs (187 atoms): 1,760 to 5,822 s each on 16 vCPUs (AMD EPYC, Intel Xeon)."]}